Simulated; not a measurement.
{"material": "amorphous Si₀.₇Ta₀.₃O₂.₁₅ on Ge", "family": "amorphous insulators on silicon, germanium and other cubic channels", "design": {"channel": "Ge", "host": "Si", "guest": "Ta", "share": 0.3, "nitrogen": 0}, "what": "one cell of amorphous Si₀.₇Ta₀.₃O₂.₁₅", "formula": "Ta10O73Si24", "method": "Quenched from the melt with the learned potential PET-MAD, which also gave the vibrations, and relaxed with its cell in r²SCAN (our DFT code). The gap with vibrations is from one snapshot, so its difference from the gap at rest is noisy. A gap is at Γ. It passes over one filled level for every 20 anions, and up to as many empty ones that are spread over fewer than ten atoms. The optical permittivity is from r²SCAN in VASP.", "check_against_measurements": {"summary": "This method failed its check, against internal photoemission from one group on 12 channels and photoemission from seven groups on silicon. Between channels, a change in the insulator's conduction edge over the channel's valence edge was 0.68 eV off (root mean square), where 0.5 was allowed and predicting no change gives 0.70. A change of insulator was 0.69 eV off for electrons, against 0.64, and 0.87 for holes, against 0.92. Without silica, both were about twice as far off as predicting no change. Against internal photoemission, the conduction edges of insulators other than silica lay 0.5 eV too low on silicon, on average, and 0.5 eV too high on germanium. Barriers for holes were 0.7 eV too high on average, and Al₂O₃'s and HfO₂'s on silicon 0.9 to 2.3 eV too high. Nine of the alloy channels weren't compared, SiGe among them. The channel's gap, which the barrier for electrons subtracts, is unchecked, as are the density, the permittivity and the bonds.", "properties": {}}, "caveats": ["By our own rule, a cell is partly crystallised if its cations' strongest Bragg peak is over half a perfect crystal's. Glassy ones have 0.15 to 0.4 of it, and some lie between.", "The hybrid's gaps of these glasses can miss those of real films by about 2 eV either way. Silica's is 9.9 eV against a measured 8.9 (Afanas'ev and Stesmans, 2000)."], "quench_ps": 13.8, "partly_crystallised": false, "density_g_cm3": 3.575, "optical_permittivity_zz": 2.453, "gap_ev": {"r2scan": 4.768, "hse06": 5.926, "dielectric_dependent_pbe0": 8.276, "dielectric_dependent_pbe0_with_vibrations": 7.963}, "cations": {"Si": {"anions_around": 4.0, "median_bond_angstrom": 1.621}, "Ta": {"anions_around": 5.2, "median_bond_angstrom": 1.928}}, "largest_force_left_ev_angstrom": 0.04, "structure_from_learned_potential": {"lattice_angstrom": [[11.865, 0.0, 0.0], [0.0, 11.865, 0.0], [0.0, 0.0, 11.865]], "sites_fractional": [["O", 0.3646, 0.8055, 0.0544], ["O", 0.0661, 0.9856, 0.8492], ["O", 0.2156, 0.7672, 0.1803], ["O", 0.8582, 0.531, 0.6814], ["Si", 0.1623, 0.9371, 0.7669], ["Si", 0.8471, 0.2433, 0.0415], ["Si", 0.6624, 0.3536, 0.8796], ["Si", 0.6824, 0.2317, 0.4295], ["Si", 0.1227, 0.7123, 0.8347], ["Si", 0.5258, 0.5577, 0.8859], ["O", 0.6635, 0.1318, 0.5211], ["O", 0.5706, 0.681, 0.922], ["O", 0.9052, 0.8642, 0.9441], ["O", 0.6312, 0.1907, 0.3088], ["O", 0.908, 0.1072, 0.7527], ["O", 0.2033, 0.5546, 0.4241], ["O", 0.1506, 0.1595, 0.9938], ["Si", 0.9978, 0.4315, 0.9766], ["O", 0.9231, 0.3208, 0.6835], ["O", 0.9506, 0.7516, 0.1436], ["O", 0.6186, 0.6291, 0.1345], ["O", 0.7988, 0.684, 0.2988], ["O", 0.2083, 0.9619, 0.0595], ["Si", 0.6424, 0.1793, 0.1741], ["O", 0.1316, 0.0187, 0.3864], ["O", 0.3816, 0.6726, 0.4706], ["O", 0.3001, 0.5404, 0.6243], ["O", 0.5444, 0.8607, 0.5246], ["O", 0.8187, 0.5309, 0.4556], ["O", 0.9391, 0.3402, 0.0637], ["O", 0.7812, 0.663, 0.9889], ["O", 0.8831, 0.0591, 0.399], ["Si", 0.6549, 0.7008, 0.0258], ["Ta", 0.7185, 0.659, 0.4369], ["Ta", 0.2141, 0.2575, 0.8812], ["O", 0.4921, 0.547, 0.7523], ["O", 0.9128, 0.1302, 0.9922], ["O", 0.7234, 0.3756, 0.7602], ["O", 0.7742, 0.2121, 0.1517], ["Ta", 0.643, 0.984, 0.5829], ["O", 0.4043, 0.8493, 0.2791], ["Si", 0.8852, 0.5865, 0.5632], ["O", 0.8139, 0.7084, 0.5558], ["O", 0.5172, 0.9122, 0.879], ["O", 0.9785, 0.9142, 0.5337], ["O", 0.5505, 0.2527, 0.1002], ["O", 0.4868, 0.0963, 0.9538], ["Ta", 0.4252, 0.8167, 0.4356], ["Si", 0.8781, 0.9295, 0.4395], ["O", 0.2911, 0.9287, 0.8143], ["O", 0.1456, 0.7701, 0.9613], ["Si", 0.3546, 0.7612, 0.1863], ["Si", 0.226, 0.8288, 0.0544], ["O", 0.3477, 0.2724, 0.9866], ["O", 0.2143, 0.1396, 0.215], ["Si", 0.9254, 0.7328, 0.2749], ["Ta", 0.9065, 0.0157, 0.8851], ["O", 0.3101, 0.9026, 0.4918], ["Si", 0.3219, 0.55, 0.4927], ["O", 0.1637, 0.997, 0.6439], ["O", 0.626, 0.4751, 0.9305], ["Ta", 0.4197, 0.0248, 0.8078], ["Ta", 0.9304, 0.7063, 0.9916], ["O", 0.7317, 0.9574, 0.6958], ["O", 0.0396, 0.0548, 0.1754], ["O", 0.9256, 0.854, 0.336], ["Ta", 0.3309, 0.5167, 0.7813], ["Si", 0.8544, 0.4148, 0.7504], ["O", 0.6064, 0.5613, 0.5008], ["O", 0.9953, 0.5574, 0.0299], ["Si", 0.0992, 0.1104, 0.2882], ["O", 0.1355, 0.8053, 0.7362], ["O", 0.2079, 0.6105, 0.8206], ["O", 0.1427, 0.7644, 0.4691], ["Si", 0.5437, 0.6189, 0.2461], ["Si", 0.9286, 0.1814, 0.4374], ["O", 0.5451, 0.2847, 0.8756], ["Si", 0.9881, 0.2017, 0.6909], ["Si", 0.4762, 0.234, 0.9845], ["Si", 0.1559, 0.08, 0.1013], ["O", 0.7387, 0.0178, 0.914], ["O", 0.119, 0.3818, 0.9381], ["O", 0.5015, 0.0284, 0.6747], ["O", 0.0192, 0.6481, 0.3274], ["Si", 0.0967, 0.6393, 0.4386], ["O", 0.6083, 0.3421, 0.4614], ["O", 0.1034, 0.2173, 0.7628], ["Ta", 0.1378, 0.9194, 0.507], ["O", 0.0187, 0.597, 0.5434], ["O", 0.7479, 0.905, 0.4703], ["O", 0.4121, 0.6411, 0.2129], ["O", 0.911, 0.4366, 0.8705], ["Si", 0.5467, 0.4585, 0.4318], ["O", 0.9952, 0.1715, 0.5568], ["O", 0.9929, 0.6778, 0.8436], ["O", 0.8178, 0.2617, 0.4308], ["O", 0.3995, 0.5317, 0.9327], ["O", 0.6546, 0.8337, 0.0553], ["O", 0.7527, 0.2825, 0.952], ["O", 0.3208, 0.1479, 0.8074], ["Ta", 0.6135, 0.9723, 0.9899], ["O", 0.0273, 0.2113, 0.3451], ["O", 0.5633, 0.4942, 0.2987], ["O", 0.5794, 0.7117, 0.3434], ["O", 0.2905, 0.3698, 0.785], ["O", 0.6203, 0.0509, 0.1315], ["O", 0.4111, 0.4546, 0.4531]]}, "structure_after_r2scan": {"lattice_angstrom": [[11.658, 0.315, -0.01], [0.315, 12.169, 0.008], [-0.01, 0.008, 11.964]], "sites_fractional": [["O", 0.3618, 0.8086, 0.062], ["O", 0.0681, 0.9785, 0.8477], ["O", 0.2088, 0.7718, 0.1835], ["O", 0.8632, 0.5284, 0.6803], ["Si", 0.1672, 0.9302, 0.7657], ["Si", 0.8482, 0.239, 0.0352], ["Si", 0.6608, 0.3554, 0.8785], ["Si", 0.6793, 0.2267, 0.4256], ["Si", 0.1262, 0.7124, 0.8401], ["Si", 0.522, 0.5529, 0.898], ["O", 0.6576, 0.1284, 0.5138], ["O", 0.5542, 0.6752, 0.9353], ["O", 0.9084, 0.8642, 0.9481], ["O", 0.6325, 0.1909, 0.3031], ["O", 0.9058, 0.1077, 0.756], ["O", 0.2043, 0.5617, 0.4351], ["O", 0.1528, 0.1581, 0.9909], ["Si", 0.9886, 0.4288, 0.9743], ["O", 0.914, 0.3164, 0.6823], ["O", 0.9434, 0.7411, 0.1434], ["O", 0.6265, 0.6333, 0.1404], ["O", 0.796, 0.6987, 0.3094], ["O", 0.1917, 0.9599, 0.0585], ["Si", 0.6438, 0.1775, 0.1696], ["O", 0.139, 0.0183, 0.3809], ["O", 0.3831, 0.6751, 0.4847], ["O", 0.3063, 0.5376, 0.6315], ["O", 0.5611, 0.8489, 0.5215], ["O", 0.8336, 0.5431, 0.4582], ["O", 0.9347, 0.3357, 0.0574], ["O", 0.7737, 0.6715, 0.9785], ["O", 0.892, 0.0642, 0.3886], ["Si", 0.6468, 0.7037, 0.0286], ["Ta", 0.7169, 0.6595, 0.4422], ["Ta", 0.211, 0.2561, 0.8785], ["O", 0.4935, 0.542, 0.7646], ["O", 0.9158, 0.1246, 0.9893], ["O", 0.715, 0.386, 0.7588], ["O", 0.7746, 0.2105, 0.1442], ["Ta", 0.6461, 0.9822, 0.5753], ["O", 0.3986, 0.8427, 0.2862], ["Si", 0.8873, 0.5968, 0.5715], ["O", 0.7979, 0.7093, 0.5681], ["O", 0.5199, 0.914, 0.8798], ["O", 0.9828, 0.9157, 0.5214], ["O", 0.5485, 0.2498, 0.0949], ["O", 0.4942, 0.1004, 0.9435], ["Ta", 0.4343, 0.8087, 0.4396], ["Si", 0.8841, 0.9376, 0.426], ["O", 0.2978, 0.9311, 0.8115], ["O", 0.148, 0.7671, 0.9652], ["Si", 0.3504, 0.7622, 0.1912], ["Si", 0.2199, 0.8305, 0.0585], ["O", 0.344, 0.2691, 0.9831], ["O", 0.2189, 0.1328, 0.2103], ["Si", 0.923, 0.7385, 0.276], ["Ta", 0.9071, 0.0129, 0.8839], ["O", 0.3196, 0.902, 0.4963], ["Si", 0.3257, 0.556, 0.5017], ["O", 0.1608, 0.9879, 0.6433], ["O", 0.628, 0.471, 0.9417], ["Ta", 0.4231, 0.0248, 0.8013], ["Ta", 0.9255, 0.706, 0.9905], ["O", 0.738, 0.9605, 0.6876], ["O", 0.0345, 0.0715, 0.1768], ["O", 0.9273, 0.8627, 0.321], ["Ta", 0.331, 0.5073, 0.7876], ["Si", 0.8489, 0.4154, 0.7472], ["O", 0.6137, 0.5536, 0.4982], ["O", 0.9841, 0.5527, 0.0245], ["Si", 0.1041, 0.1135, 0.2877], ["O", 0.148, 0.8003, 0.7426], ["O", 0.2075, 0.6048, 0.827], ["O", 0.1521, 0.7698, 0.4672], ["Si", 0.5449, 0.6167, 0.2459], ["Si", 0.9318, 0.18, 0.4378], ["O", 0.5421, 0.2921, 0.8742], ["Si", 0.9826, 0.1981, 0.6922], ["Si", 0.4771, 0.2339, 0.9783], ["Si", 0.1517, 0.0826, 0.0992], ["O", 0.7387, 0.0131, 0.9119], ["O", 0.1137, 0.3786, 0.9361], ["O", 0.5003, 0.0226, 0.6663], ["O", 0.0198, 0.6575, 0.3354], ["Si", 0.0978, 0.6518, 0.4464], ["O", 0.605, 0.3384, 0.4565], ["O", 0.0994, 0.2142, 0.7626], ["Ta", 0.1458, 0.9217, 0.5021], ["O", 0.0199, 0.6224, 0.5546], ["O", 0.7543, 0.9174, 0.4606], ["O", 0.4111, 0.6414, 0.2114], ["O", 0.9026, 0.4345, 0.8679], ["Si", 0.5514, 0.4586, 0.4283], ["O", 0.9916, 0.1644, 0.5599], ["O", 0.9943, 0.683, 0.8448], ["O", 0.8146, 0.2576, 0.4313], ["O", 0.3961, 0.5199, 0.9402], ["O", 0.6443, 0.8333, 0.058], ["O", 0.7547, 0.2751, 0.9407], ["O", 0.3213, 0.1475, 0.8024], ["Ta", 0.6142, 0.973, 0.9906], ["O", 0.035, 0.2131, 0.3527], ["O", 0.5697, 0.4943, 0.2966], ["O", 0.5725, 0.7046, 0.3466], ["O", 0.2872, 0.3658, 0.7856], ["O", 0.6247, 0.052, 0.1294], ["O", 0.4144, 0.4631, 0.451]]}, "run_times": ["r²SCAN and HSE06 on the channel's crystal in our DFT code (8 atoms): 44 s on 16 vCPUs (Intel Xeon).", "melt, quench and vibrations of the glass with PET-MAD, 6 runs (107 atoms): 2,480 to 3,565 s each on 4 vCPUs (AMD EPYC).", "r²SCAN relaxation of the glass in our DFT code, 6 runs (107 atoms): 156 to 542 s each on 16 vCPUs (Intel Xeon).", "levels of the glass in our DFT code, once with HSE06 and twice with dielectric-dependent PBE0, 6 runs (107 atoms): 221 to 719 s each on 16 vCPUs (AMD EPYC, Intel Xeon).", "melt and quench of the insulator on the channel with PET-MAD, 10 runs (230 atoms): 543 to 1,361 s each on 16 vCPUs (AMD EPYC, Intel Xeon).", "r²SCAN relaxation of the stack in our DFT code, 10 runs (230 atoms): 227 to 600 s each on 16 vCPUs (AMD EPYC, Intel Xeon)."]}